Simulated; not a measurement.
{"formula": "Tl3CuNb2Se12", "space_group": "P2_1/c", "property": "relaxed structure and ground state", "method": {"name": "optB88-vdW", "program": "VASP 6.6.1", "in_general": "The crystal is relaxed with density functional theory in VASP, a plane-wave PAW code, using optB88-vdW, a nonlocal van der Waals functional, with spin. DFT starts from a learned potential's guess (PET-MAD or PET-OMat) where that lies near the starting structure, and from the starting structure too where the guess goes far. A few collinear magnetic orders are tried wherever a moment survives, and the relaxation keeps the starting symmetry unless such an order lowers it. All this is at 0 K, for perfectly ordered crystals, without zero-point energy, spin–orbit coupling or a Hubbard U. VASP gives the energies, forces and stresses, and our own optimiser moves the atoms and the cell, with the stress corrected for the finite cutoff.", "caveats": ["Spin–orbit coupling, which is left out, may narrow or close this gap. In our tests on 202 insulators with thallium, pooled over methods from PBE and r²SCAN to hybrids and G₀W₀, it took 0.15 eV off the gap in the median, and up to 1.0."]}, "structure": {"cell": {"a": 9.617, "b": 13.394, "c": 17.133, "beta": 117.66}, "sites": [["Tl", "4e", 0.1168, 0.0911, 0.2321], ["Tl", "4e", 0.2436, 0.577, 0.9969], ["Tl", "4e", 0.3353, 0.1153, 0.8523], ["Cu", "4e", 0.1068, 0.1861, 0.4265], ["Nb", "4e", 0.216, 0.7238, 0.2228], ["Nb", "4e", 0.407, 0.2229, 0.5824], ["Se", "4e", 0.0032, 0.6412, 0.6342], ["Se", "4e", -0.0037, 0.1104, 0.0136], ["Se", "4e", 0.0614, 0.706, 0.8011], ["Se", "4e", 0.0832, 0.5624, 0.1626], ["Se", "4e", 0.1256, 0.2275, 0.5713], ["Se", "4e", 0.3306, 0.7222, 0.6198], ["Se", "4e", 0.35, 0.6596, 0.3954], ["Se", "4e", 0.3608, 0.6033, 0.8245], ["Se", "4e", 0.3643, 0.1576, 0.4382], ["Se", "4e", 0.3895, 0.0845, 0.0623], ["Se", "4e", 0.3864, 0.0661, 0.6687], ["Se", "4e", 0.4985, 0.677, 0.2489]], "relaxed_in": "optB88-vdW", "starting_structure": "a measured one from the Crystallography Open Database", "before_relaxation": {"space_group": "P2_1/c", "cell": {"a": 9.575, "b": 13.172, "c": 16.83, "beta": 117.73}, "sites": [["Tl", "4e", 0.1076, 0.0904, 0.2336], ["Tl", "4e", 0.2391, 0.5797, 0.9969], ["Tl", "4e", 0.3253, 0.1179, 0.85], ["Cu", "4e", 0.1068, 0.1846, 0.4272], ["Nb", "4e", 0.2169, 0.7251, 0.2229], ["Nb", "4e", 0.4102, 0.222, 0.5837], ["Se", "4e", 0.0029, 0.6411, 0.6298], ["Se", "4e", 0.0041, 0.1147, 0.0177], ["Se", "4e", 0.0619, 0.7072, 0.8011], ["Se", "4e", 0.0881, 0.562, 0.1612], ["Se", "4e", 0.1307, 0.2258, 0.575], ["Se", "4e", 0.3333, 0.7203, 0.6204], ["Se", "4e", 0.3531, 0.6585, 0.3968], ["Se", "4e", 0.3597, 0.6012, 0.8231], ["Se", "4e", 0.3629, 0.1553, 0.4382], ["Se", "4e", 0.3916, 0.0844, 0.0617], ["Se", "4e", 0.3942, 0.0644, 0.6711], ["Se", "4e", 0.4973, 0.6792, 0.247]]}}, "values": {"volume_Å3_per_atom": 27.15, "density_g_per_cm3": 6.15, "formation_energy_eV_per_atom": -0.463, "band_gap_eV": 0.94, "least_direct_gap_eV": 0.96, "magnetic_order": "none"}, "measured": ["Measured at 175 K: a = 9.575 Å, b = 13.172 Å, c = 16.830 Å and β = 117.73° (McGuire et al., Chemistry of Materials, 2005; COD 4000525). The relaxed volume is 4.0% larger. In the measured cell, the relaxed fractional coordinates put every atom within 0.11 Å of its measured place."], "notes_on_the_results": {"notes": ["Relaxed Tl₃CuNb₂Se₁₂: space group P2_1/c, 72 atoms in the primitive cell, 27.15 Å³ per atom, 6.15 g/cm³", "Neighbours: Tl1 has 8 Se at 3.12 to 3.74 Å and 1 Cu at 3.61 Å [1 more Se at 4.08 Å]. Tl2 has 9 Se at 3.24 to 3.81 Å and 1 Cu at 3.76 Å [1 more Se at 4.08 Å]. Tl3 has 11 Se at 3.33 to 4.01 Å [1 more Se at 4.53 Å]. Cu has 4 Se at 2.41 to 2.56 Å and 2 Nb at 2.92 and 3.01 Å [CuSe₄ tetrahedron, angles 92 to 118°]. Nb1 and Nb2 have 7 Se at 2.47 to 2.92 Å and 1 Cu at 2.92 to 3.01 Å [distorted NbSe₇ pentagonal bipyramid]. Se1 has 1 Cu at 2.56 Å, 2 Se at 2.57 and 2.78 Å, 1 Nb at 2.62 Å and 2 Tl at 3.39 and 3.46 Å. Se2 has 3 Se (1 at 2.47, 1 at 2.57 and 1 at 3.00 Å, the nearest two 91° apart) and 1 Tl at 3.38 Å. Se3 has 1 Nb at 2.60 Å, 3 Se (1 at 2.78, 1 at 3.05 and 1 at 3.06 Å) and 3 Tl (1 at 3.12, 1 at 3.44 and 1 at 3.69 Å). Se4 and Se9 have 1 Cu at 2.41 to 2.42 Å, 1 Nb at 2.47 to 2.48 Å (Cu–Se–Nb 73 to 76°) and 4 Tl at 3.21 to 3.85 Å. Se5 has 1 Cu at 2.47 Å, 1 Se at 2.47 Å, 1 Nb at 2.62 Å and 2 Tl at 3.70 and 3.77 Å. Se6, Se10 and Se11 have 1 Se at 2.43 to 2.48 Å, 1 Nb at 2.58 to 2.63 Å (Se–Se–Nb 62 to 64°) and 2 Tl at 3.24 to 3.56 Å. Se7 has 2 Se at 2.48 and 3.06 Å, 2 Nb at 2.69 and 2.76 Å and 1 Tl at 3.74 Å. Se8 has 2 Se at 2.43 and 3.05 Å, 2 Nb at 2.61 and 2.84 Å and 2 Tl at 3.37 and 3.64 Å. Se12 has 1 Se at 2.45 Å, 2 Nb at 2.62 and 2.92 Å and 3 Tl (1 at 3.74, 1 at 3.98 and 1 at 4.08 Å). The shortest Nb–Nb distance is 3.68 Å.", "DFT ends in this structure both from the starting structure and from a learned potential's guess.", "Formation energy: −0.463 eV per atom, from hcp Tl (space group P6_3/mmc), fcc Cu (space group Fm-3m), bcc Nb (space group Im-3m) and trigonal Se (space group P3_121).", "Magnetism: no moments survive from a start with parallel spins.", "Band gap (optB88-vdW): 0.94 eV, indirect, from a point near k = (0, 0.37, 0) to a point near k = (0.47, 0.42, 0.09). The least direct gap is 0.96 eV, at Γ. Spin–orbit coupling, which is left out, may narrow or close this gap. In our tests on 202 insulators with thallium, pooled over methods from PBE and r²SCAN to hybrids and G₀W₀, it took 0.15 eV off the gap in the median, and up to 1.0. Here k is in the reciprocal axes of the conventional cell."]}, "run_times": {"this_calculation": ["The learned potential PET-MAD, first guess at the structure, which DFT may not use (72 atoms): 20 s on 4 vCPUs (Intel Xeon).", "VASP, optB88-vdW single point, 4 runs (72 atoms): from 29 min to 98 min (both of those: 4 k-points, spin-polarised, light settings) on 32 vCPUs, summing to 4.4 h.", "The learned potential PET-OMat, finite-difference Hessian to precondition DFT's relaxation, 4 runs (72 atoms): 17 to 39 s each on 4 vCPUs, summing to 1.7 min.", "VASP, optB88-vdW relaxation, 4 runs (72 atoms): from 71 min (4 k-points, 5 steps) to 1.9 h (12 k-points, 4 steps) on 32 vCPUs (Intel Xeon), summing to 6.2 h.", "VASP, optB88-vdW single point with band energies (72 atoms, 12 k-points, bands at 98 k-points): 6.9 h on 32 vCPUs (Intel Xeon).", "Together these used 560 vCPU-hours."]}}